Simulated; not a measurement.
{"guest": "I", "face": "Nb(110)", "about": "I in place of Nb, from the face inwards. That bears on whether it gathers at the face of a growing film of Nb, or is buried in it.", "method": "Plane-wave PAW DFT in VASP 6.6.1, with its usual datasets at 450 eV. rev-vdW-DF2 made the structures, from the proposals of the learned potential PET-MAD. RPBE, BEEF-vdW and r²SCAN+rVV10 are single points on those, with all lengths scaled to each one's own lattice. The face is an ideal one, in a small cell with no other defect, and energies are electronic unless they say otherwise. The slab is Nb48, 11.6 Å thick with its lowest 16 atoms held, in a cell of 0.61 nm² by 25.1 Å. Its k-mesh is 3×3 for structures and 4×4 shifted for energies, which are extrapolated from a Gaussian smearing of 0.2 eV, and have a dipole correction. The slab's runs have no spin, and each state was tested for a magnet from one start in rev-vdW-DF2. Against rev-vdW-DF2's, lengths are +1.2% in RPBE, +0.8% in BEEF-vdW, +0.1% in r²SCAN+rVV10. The guest is counted from HI less ½ H2, in the gas, and the atom that it replaces from solid Nb.", "search": "One Nb atom was replaced in each of 3 of its planes. At each site, PET-MAD relaxed 32 starts up to 1.5 Å off the site, and DFT the lowest one or two that stayed within 2.4 Å of it and left the other atoms on theirs. Any structure in which whole planes of the film had slid was set aside, even if lower, since these values are for the unfaulted film. The guest may be lower between the atoms, on top of the face, or where a neighbour has filled the site, none of which is sought here, and nor is any barrier.", "known_errors": ["Our check against measurements, mostly quoted ones, had only lone atoms in pure metals, with no halogen and only two on a lattice site. It added the interstitials' zero-point energies. For the deepest H's energy against the enthalpy of solution in the bulk, in 14 cases (H), rev-vdW-DF2 was off by a mean 0.11 eV (24% of their mean size), and by 21% in the changes between them, which met our mark. The first figure is 42% in RPBE, 52% in BEEF-vdW and 23% in r²SCAN+rVV10. For the face's state against the deepest, beside the enthalpy of segregation, in 15 cases (C, S, Si and H), rev-vdW-DF2 was off by a mean 0.29 eV (23% of their mean size), and by 56% in the changes between them, which missed our mark. The first figure is 25% in RPBE, 25% in BEEF-vdW and 30% in r²SCAN+rVV10. Those on a lattice site were off by 0.70 eV (50%) and 0.75 eV (79%), against measurements that we had marked beforehand as weak.", "In random samples, the differences between a case's states and tops moved by a mean 0.01 eV (1% of their mean size) and at most 0.10 eV, in 174 cases, with two more k-points each way in rev-vdW-DF2. Lone atoms' formation energies then moved by a mean 0.01 eV (1% of their mean size) and at most 0.14 eV, in 171 cases. The Bader charges' grid wasn't tested.", "Our DFT code, a second code with its own datasets, differed on the energies between states and tops by a mean 0.02 eV (1% of their mean size) and at most 0.14 eV, in 122 cases, and in r²SCAN+rVV10 by a mean 0.02 eV (1% of their mean size) and at most 0.15 eV, in 122 cases. It didn't repeat the formation energies.", "On lattice sites, a larger slab moved those differences in rev-vdW-DF2 by a mean 0.11 eV (13% of their mean size) and at most 0.53 eV, in 18 cases, and the formation energies by a mean 0.09 eV (5% of their mean size) and at most 0.59 eV, in 20 cases.", "Between the atoms, a larger slab moved those differences in rev-vdW-DF2 by a mean 0.08 eV (4% of their mean size) and at most 0.37 eV, in 9 cases, and the formation energies by a mean 0.05 eV (4% of their mean size) and at most 0.20 eV, in 9 cases.", "With three times the starts, on the same potential, 1 of 119 states and 1 of 15 tops were new or over 0.05 eV lower."], "sites": [{"site_under_the_outermost_atoms_Å": 0.0, "the_guest_lies": "beside or over the vacancy, rather than in it", "formation_energy_eV": {"rev-vdW-DF2": -1.75, "RPBE": -1.27, "BEEF-vdW": -1.59, "r²SCAN+rVV10": -1.87, "range": "0.60 eV, 37% of their mean size", "signs": "agree"}, "energy_over_that_at_4.6_Å_eV": {"rev-vdW-DF2": -2.6, "RPBE": -2.92, "BEEF-vdW": -2.83, "r²SCAN+rVV10": -2.75, "range": "0.32 eV, 12% of their mean size", "signs": "agree"}, "in_rev-vdW-DF2": {"move_off_the_site_Å": 1.98, "height_over_the_clean_face's_outermost_atoms_Å": 1.73, "nearest_neighbours_Å": {"Nb": [2.89, 3.04, 3.04]}, "bader_charge_e": -0.58, "largest_move_of_a_film_atom_Å": 0.13, "it_and_its_neighbours_Å": "I 0.00 0.00 1.73; Nb 1.91 -1.35 0.03; Nb 1.91 1.57 -0.05; Nb -0.84 -2.32 -0.05"}}, {"site_under_the_outermost_atoms_Å": 2.2, "the_guest_lies": "in the site", "formation_energy_eV": {"rev-vdW-DF2": 1.48, "RPBE": 2.26, "BEEF-vdW": 1.86, "r²SCAN+rVV10": 1.52, "range": "0.78 eV, 44% of their mean size", "signs": "agree"}, "energy_over_that_at_4.6_Å_eV": {"rev-vdW-DF2": 0.63, "RPBE": 0.61, "BEEF-vdW": 0.62, "r²SCAN+rVV10": 0.65, "range": "0.04 eV, 6% of their mean size", "signs": "agree"}, "in_rev-vdW-DF2": {"move_off_the_site_Å": 0.1, "height_over_the_clean_face's_outermost_atoms_Å": -2.34, "nearest_neighbours_Å": {"Nb": [2.86, 2.86, 2.9, 2.9, 2.9, 2.9, 2.93, 2.93, 3.2, 3.2, 3.26, 3.26, 3.41, 3.41]}, "bader_charge_e": -0.8, "largest_move_of_a_film_atom_Å": 0.11, "it_and_its_neighbours_Å": "I 0.00 0.00 -2.34; Nb 1.39 -0.98 -4.64; Nb -1.39 0.98 -4.64; Nb 2.73 0.97 -2.18; Nb 0.00 -2.90 -2.18; Nb 0.00 2.90 -2.18; Nb -2.73 -0.97 -2.18; Nb -1.40 0.99 0.03; Nb 1.41 -0.99 0.03; Nb 1.34 1.90 -4.55; Nb -1.34 -1.89 -4.55; Nb 2.66 -1.88 -2.22; Nb -2.66 1.88 -2.22; Nb 1.38 1.95 0.08; Nb -1.38 -1.95 0.08"}}, {"site_under_the_outermost_atoms_Å": 4.6, "the_guest_lies": "in the site", "formation_energy_eV": {"rev-vdW-DF2": 0.85, "RPBE": 1.65, "BEEF-vdW": 1.24, "r²SCAN+rVV10": 0.88, "range": "0.80 eV, 69% of their mean size", "signs": "agree"}, "in_rev-vdW-DF2": {"move_off_the_site_Å": 0.01, "height_over_the_clean_face's_outermost_atoms_Å": -4.57, "nearest_neighbours_Å": {"Nb": [2.91, 2.91, 2.91, 2.91, 2.91, 2.91, 2.94, 2.94, 3.25, 3.25, 3.31, 3.31, 3.33, 3.33]}, "bader_charge_e": -0.81, "largest_move_of_a_film_atom_Å": 0.1, "it_and_its_neighbours_Å": "I 0.00 0.00 -4.57; Nb 1.37 -0.97 -6.95; Nb -1.37 0.97 -6.94; Nb 0.00 -2.91 -4.54; Nb -2.74 -0.97 -4.54; Nb 0.00 2.91 -4.54; Nb 2.74 0.97 -4.54; Nb -1.36 0.96 -2.15; Nb 1.36 -0.96 -2.15; Nb 2.66 -1.88 -4.54; Nb -2.66 1.88 -4.54; Nb -1.35 -1.91 -6.90; Nb 1.35 1.92 -6.90; Nb -1.34 -1.90 -2.20; Nb 1.35 1.90 -2.20"}}], "run_times": ["rev-vdW-DF2 single points on a crystal at several volumes in VASP (1 atoms): 382 s on 16 vCPUs (AMD EPYC).", "RPBE single points on a crystal at several volumes in VASP (1 atoms): 25 s on 16 vCPUs (Intel Xeon).", "BEEF-vdW single points on a crystal at several volumes in VASP (1 atoms): 380 s on 16 vCPUs (AMD EPYC).", "r²SCAN+rVV10 single points on a crystal at several volumes in VASP (1 atoms): 96 s on 16 vCPUs (AMD EPYC).", "a search with the learned potential PET-MAD, 4 runs (48 atoms): 48 to 98 s each on 16 vCPUs (AMD EPYC).", "rev-vdW-DF2 relaxation of a slab in VASP, with the learned potential PET-MAD choosing the steps, 5 runs (48 atoms): 1,000 to 1,999 s each on 16 vCPUs (AMD EPYC, Intel Xeon).", "rev-vdW-DF2 single point on a slab in VASP, with Bader's charges by critic2, 4 runs (48 atoms): 849 to 1,316 s each on 16 vCPUs (AMD EPYC, Intel Xeon).", "RPBE, BEEF-vdW and r²SCAN+rVV10 single points on a slab in VASP, 4 runs (48 atoms): 3,764 to 5,840 s each on 16 vCPUs (AMD EPYC, Intel Xeon).", "rev-vdW-DF2 test for spin in VASP, 4 runs (48 atoms): 1,313 to 2,241 s each on 16 vCPUs (AMD EPYC, Intel Xeon).", "rev-vdW-DF2 relaxation of a molecule, and its single points in four functionals, in VASP, 2 runs (2 atoms): 132 to 291 s each on 16 vCPUs (AMD EPYC, Intel Xeon)."]}